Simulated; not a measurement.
{"formula": "Ta2NiS5", "space_group": "Cmcm", "property": "relaxed structure and ground state", "method": {"name": "optB86b-vdW", "program": "VASP 6.6.1", "in_general": "The crystal is relaxed with density functional theory in VASP, a plane-wave PAW code, using optB86b-vdW, a nonlocal van der Waals functional, with spin. DFT starts from a learned potential's guess (PET-MAD or PET-OMat) where that lies near the starting structure, and from the starting structure too where the guess goes far. A few collinear magnetic orders are tried wherever a moment survives, and the relaxation keeps the starting symmetry unless such an order lowers it. All this is at 0 K, for perfectly ordered crystals, without zero-point energy, spin–orbit coupling or a Hubbard U. VASP gives the energies, forces and stresses, and our own optimiser moves the atoms and the cell, with the stress corrected for the finite cutoff."}, "structure": {"cell": {"a": 3.387, "b": 12.2, "c": 15.07}, "sites": [["Ni", "4c", 0, 0.1989, 0.25], ["Ta", "8f", 0, 0.2785, 0.608], ["S", "4c", 0, 0.821, 0.25], ["S", "8f", 0, 0.0829, 0.1366], ["S", "8f", 0, 0.3533, 0.0496]], "relaxed_in": "optB86b-vdW", "starting_structure": "a calculated one from the Materials Project", "before_relaxation": {"space_group": "Cmcm", "cell": {"a": 3.43, "b": 12.67, "c": 15.162}, "sites": [["Ni", "4c", 0, 0.1992, 0.25], ["Ta", "8f", 0, 0.2782, 0.609], ["S", "4c", 0, 0.8138, 0.25], ["S", "8f", 0, 0.0904, 0.1361], ["S", "8f", 0, 0.3467, 0.0501]]}}, "values": {"volume_Å3_per_atom": 19.46, "density_g_per_cm3": 6.2, "formation_energy_eV_per_atom": -0.987, "band_gap_eV": 0.0, "magnetic_order": "none"}, "notes_on_the_results": {"notes": ["Relaxed Ta₂NiS₅: space group Cmcm, 16 atoms in the primitive cell, 19.46 Å³ per atom, 6.20 g/cm³", "Neighbours: Ni has 4 S (2 at 2.22 and 2 at 2.25 Å) and 4 Ta at 2.74 Å [NiS₄ tetrahedron, angles 97 to 115°]. Ta has 6 S at 2.43 to 2.54 Å and 2 Ni at 2.74 Å [TaS₆ octahedron, angles 84 to 101°]. S1 has 2 Ni at 2.25 Å and 2 Ta at 2.46 Å. S2 has 1 Ni at 2.22 Å and 2 Ta at 2.43 Å. S3 has 3 Ta (2 at 2.50 and 1 at 2.54 Å). The shortest Ni–Ni distance is 3.39 Å and Ta–Ta 3.39 Å.", "The strongest bonds, judged by their lengths, form layers, and the shortest contact between those is S–S at 3.53 Å.", "Formation energy: −0.987 eV per atom, from ferromagnetic fcc Ni (space group Fm-3m), bcc Ta (space group Im-3m) and orthorhombic S₈ (space group Fddd).", "Magnetism: no moments. No lower state came from starting with parallel or opposed spins.", "Band gap (optB86b-vdW): none, as the valence and conduction bands overlap, by at least 0.09 eV. The density of states at the Fermi level, averaged over about 0.1 eV, is 0.19 per eV per atom."]}, "run_times": {"this_calculation": ["VASP, optB86b-vdW single point, 10 runs (light settings): from 3.0 min (16 atoms, 24 k-points, spin-polarised) to 17 min (16 atoms, 96 k-points, spin-polarised) on 32 vCPUs, summing to 1.8 h.", "The learned potential PET-OMat, finite-difference Hessian to precondition DFT's relaxation, 3 runs (16 atoms): 10 to 14 s each on 4 vCPUs, summing to 34 s.", "VASP, optB86b-vdW relaxation, 3 runs (16 atoms): from 33 min (160 k-points, 3 steps) to 82 min (54 k-points, 10 steps) on 32 vCPUs (Intel Xeon), summing to 2.7 h.", "VASP, optB86b-vdW single point with band energies (16 atoms, 160 k-points, bands at 453 k-points): 27 min on 32 vCPUs (AMD EPYC).", "Together these used 156 vCPU-hours."]}}